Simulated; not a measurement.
{"formula": "CaScSi3O8(OH)", "space_group": "P-1", "property": "effective masses", "method": {"name": "r²SCAN without spin–orbit coupling or phonons, as the bare bands' conductivity masses, averaged over each edge's carriers at 300 K", "program": "The DFT code and BoltzTraP2 26.3.1"}, "notes": ["A carrier's mass is the harmonic mean over directions.", "The distance to the next band is the least at one k-point, among the states within 0.1 eV of the edge.", "Values are capped at 50 mₑ. A heavier mass is only rough, and the interpolation's noise can make it far too light.", "Coordinates of k are in the reciprocal axes of the conventional cell.", "The remaining notes are on the crystal's structure and ground state.", "The gap in r²SCAN is typically 20 to 30% too narrow, by our tests."], "caution": "Some of these results are doubtful; see the notes after them.", "structure": {"cell": {"a": 6.775, "b": 7.081, "c": 7.476, "alpha": 104.43, "beta": 93.29, "gamma": 92.39}, "sites": [["Ca", "2i", 0.1598, 0.0867, 0.3315], ["Sc", "2i", 0.146, 0.5953, 0.359], ["H", "2i", 0.4707, 0.8372, 0.3057], ["Si", "2i", 0.1318, 0.2601, 0.9566], ["Si", "2i", 0.3232, 0.9119, 0.7442], ["Si", "2i", 0.358, 0.4781, 0.7227], ["O", "2i", 0.0629, 0.7604, 0.1828], ["O", "2i", 0.1008, 0.3274, 0.1742], ["O", "2i", 0.1654, 0.8745, 0.5656], ["O", "2i", 0.1712, 0.4214, 0.5641], ["O", "2i", 0.2171, 0.0391, 0.9227], ["O", "2i", 0.2969, 0.4048, 0.9023], ["O", "2i", 0.3991, 0.7138, 0.7861], ["O", "2i", 0.4461, 0.628, 0.3513], ["O", "2i", 0.4733, 0.9734, 0.2886]], "relaxed_in": "r²SCAN", "starting_structure": "a calculated one from the Materials Project"}, "values": {"electron_mass_mₑ": 9.1, "electron_masses_by_direction_mₑ": {"at 18° from b": 5.0, "at 19° from the normal to the ab plane": 9.3, "at 3° from the normal to the bc plane": "over 50"}, "electron_density_of_states_mass_mₑ": 10, "effective_density_of_conduction_states_at_300_K_per_cm3": 8e+20, "conduction_bottom_at": "zone-boundary point k = (0.5, 0, −0.5)", "distance_to_the_next_conduction_band_eV": 0.0, "hole_mass_mₑ": 7.2, "hole_masses_by_direction_mₑ": {"at 9° from [1−1−1]": 4.3, "at 10° from [111]": 7.8, "at 9° from [01−1]": 18}, "hole_density_of_states_mass_mₑ": 7.8, "effective_density_of_valence_states_at_300_K_per_cm3": 5.5e+20, "valence_top_at": "Γ", "distance_to_the_next_valence_band_eV": 0.02}, "ground_state": {"method": "r²SCAN", "program": "dft", "energy_above_hull_meV_per_atom": 0, "magnetic_order": "none"}, "notes_on_the_results": {"notes": ["Electrons, whose edge lies at the zone-boundary point k = (0.5, 0, −0.5): 4.97 mₑ at 18° from b, 9.33 at 19° from the normal to the ab plane and 50 at 3° from the normal to the bc plane, with a harmonic mean of 9.13. Their density-of-states mass, with all bands and valleys, is 10.0 mₑ. At the edge's own wavevector, the next band lies 0.13 eV higher. Among the states within 0.1 eV of the edge, that vertical distance falls to zero.", "HSE06 puts the conduction bottom at Γ, so the electrons' masses may differ from these."], "on_the_method": {"known_error": "We have no test on bands as narrow as its electrons' and holes', whose masses depend strongly on the functional, and whose real carriers often hop as small polarons."}}, "run_times": {"this_property": ["r²SCAN single point with band energies, 6 runs (30 atoms, 36 k-points): from 9 s (bands at 2 k-points) to 35 s (bands at 320 k-points) on 16 vCPUs (AMD EPYC), summing to 2.2 min.", "BoltzTraP2, band interpolation and Boltzmann transport (30 atoms, 13 bands, 355 irreducible k-points): 11 s on 4 vCPUs (AMD EPYC).", "Together these used 36 vCPU-minutes."]}}